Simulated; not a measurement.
{"formula": "C13H13ClCuN2O3", "space_group": "P-1", "property": "relaxed structure and formation energy", "method": {"name": "r²SCAN+rVV10", "program": "dft", "known_error": "On molecular and organic crystals with hydrogen in our tests, none with a Hubbard U, it put 14 formation energies 0.1 eV per atom below their measured enthalpies, and made volumes 5% too small, on average. Its competing phases and elements may have used any of our builds. Put on one zero, their energies agreed within 0.13 meV per atom in nine of ten, but about one magnetic run in fifty ended in another state."}, "notes": ["The hull is built from a list of measured and predicted phases of these elements, in the same method. Most of those were relaxed by a learned potential and then loosely by DFT, which in a few left the potential's cell as it was.", "In our tests the cohesive energies of 22 transition metals missed by 0.4 eV per atom on average, and a compound carries its elements' errors in proportion.", "The formation energy leaves out zero-point energy, which matters with so much hydrogen.", "The cohesive energy is relative to free atoms, and not to free molecules.", "An organic compound can lie far above the hull and still keep, since its bonds change only over high barriers.", "The groups are judged by their atoms' distances, and leave out bonds to metals.", "A label such as N1 counts that element's sites, in the structure's order.", "The formation energy is relative to N₂ molecules, H₂ molecules, fcc Cu, graphite, O₂ molecules and Cl₂ molecules.", "Our list of phases has no other structure of this formula, so none was compared.", "r²SCAN binds monovalent Cu in oxides too weakly against divalent Cu and the metal, by about 0.1 eV for each Cu atom in our test against measurement. So it makes Cu₂O unstable against CuO and Cu, though the real one is stable. r²SCAN binds monovalent Cu in halides too weakly against divalent Cu and the metal, by 0.3 to 0.5 eV for each Cu atom in our tests against measurement. So it makes the real CuCl, CuBr and CuI unstable, and halides with less Cu too stable.", "Without a U, the gap in r²SCAN+rVV10 of a compound with moments on an open d shell can be several times too narrow.", "r²SCAN+rVV10 can choose the wrong magnetic order, or give one to a crystal that really has none."], "caution": "Some of these results are doubtful; see the notes after them.", "structure": {"cell": {"a": 7.443, "b": 9.016, "c": 11.073, "alpha": 90.14, "beta": 104.7, "gamma": 114.74}, "sites": [["N", "2i", 0.1365, 0.0405, 0.2184], ["N", "2i", 0.2308, 0.6393, 0.4925], ["H", "2i", 0.003, 0.3623, -0.0018], ["H", "2i", 0.1762, 0.4811, 0.8365], ["H", "2i", 0.1289, 0.5561, 0.3005], ["H", "2i", 0.156, 0.4093, 0.403], ["H", "2i", 0.184, 0.8257, 0.5638], ["H", "2i", 0.2538, 0.4824, 0.6269], ["H", "2i", 0.3041, 0.6835, 0.6884], ["H", "2i", 0.3243, 0.9201, 0.26], ["H", "2i", 0.3787, 0.5736, 0.3803], ["H", "2i", 0.4446, 0.4059, 0.7987], ["H", "2i", 0.4904, 0.6525, 0.6299], ["H", "2i", 0.5126, 0.0457, 0.1033], ["H", "2i", 0.4471, 0.7777, 0.0683], ["Cu", "2i", 0.0237, 0.0537, 0.6593], ["C", "2i", 0.0822, 0.1452, 0.152], ["C", "2i", 0.0844, 0.827, 0.8112], ["C", "2i", 0.1204, 0.3305, 0.9823], ["C", "2i", 0.1752, 0.2208, 0.0574], ["C", "2i", 0.1673, 0.7563, 0.4772], ["C", "2i", 0.2165, 0.3947, 0.8913], ["C", "2i", 0.2222, 0.5382, 0.3868], ["C", "2i", 0.2876, 0.0044, 0.2006], ["C", "2i", 0.3335, 0.1809, 0.0374], ["C", "2i", 0.3257, 0.6134, 0.6175], ["C", "2i", 0.3701, 0.3534, 0.8708], ["C", "2i", 0.3879, 0.0724, 0.1127], ["C", "2i", 0.4298, 0.2502, 0.9435], ["O", "2i", 0.091, 0.7859, 0.3704], ["O", "2i", 0.1432, 0.7248, 0.8559], ["O", "2i", 0.1573, 0.9177, 0.7296], ["Cl", "2i", 0.2473, 0.1646, 0.5412]], "relaxed_in": "r²SCAN+rVV10", "before_relaxation": {"source": "a measured one from the Crystallography Open Database", "space_group": "P-1", "cell": {"a": 7.659, "b": 9.178, "c": 11.23, "alpha": 90.51, "beta": 105.72, "gamma": 112.44}, "sites": [["N", "2i", 0.1307, 0.0351, 0.2241], ["N", "2i", 0.2399, 0.646, 0.4934], ["H", "2i", 0.0165, 0.3569, 0.0207], ["H", "2i", 0.1424, 0.4486, 0.8674], ["H", "2i", 0.1681, 0.5741, 0.3034], ["H", "2i", 0.1743, 0.4296, 0.3822], ["H", "2i", 0.1856, 0.8304, 0.5574], ["H", "2i", 0.2573, 0.5024, 0.6233], ["H", "2i", 0.3107, 0.6864, 0.6895], ["H", "2i", 0.319, 0.9337, 0.2566], ["H", "2i", 0.3467, 0.5654, 0.3828], ["H", "2i", 0.4165, 0.4084, 0.8151], ["H", "2i", 0.4605, 0.6309, 0.627], ["H", "2i", 0.4716, 0.0322, 0.115], ["H", "2i", 0.4929, 0.7968, 0.0512], ["Cu", "2i", 0.0241, 0.0567, 0.657], ["C", "2i", 0.0734, 0.1376, 0.1575], ["C", "2i", 0.0934, 0.8367, 0.8063], ["C", "2i", 0.1081, 0.3247, 0.9945], ["C", "2i", 0.1615, 0.213, 0.0678], ["C", "2i", 0.1708, 0.7561, 0.4795], ["C", "2i", 0.1991, 0.3886, 0.9083], ["C", "2i", 0.2348, 0.5518, 0.3866], ["C", "2i", 0.279, 0.0004, 0.2053], ["C", "2i", 0.3178, 0.1749, 0.0485], ["C", "2i", 0.3323, 0.6149, 0.6169], ["C", "2i", 0.3494, 0.3471, 0.8874], ["C", "2i", 0.3734, 0.0684, 0.1232], ["C", "2i", 0.4089, 0.2462, 0.9578], ["O", "2i", 0.095, 0.7876, 0.375], ["O", "2i", 0.1508, 0.7363, 0.8505], ["O", "2i", 0.1601, 0.9253, 0.7291], ["Cl", "2i", 0.236, 0.1626, 0.5426]]}}, "values": {"formation_energy_eV_per_atom": -0.262, "energy_above_hull_meV_per_atom": 204, "cohesive_energy_eV_per_atom": 4.93, "band_gap_eV": 1.75, "gap_is_direct": false, "least_direct_gap_eV": 1.87, "density_g_per_cm3": 1.76, "volume_Å3_per_atom": 9.81, "magnetic_order": "ferromagnetic", "kind_of_order_is_decided_in_this_method": false, "net_moment_μB_per_formula_unit": 1.0, "covalent_groups_of_non_metals_per_formula_unit": {"C10H6NO2": 1, "C3H7NO": 1}, "dimensions_of_bonding": 0, "is_polar": false, "nearest_neighbours_Å": {"H–C": 1.08, "C–O": 1.23, "N–C": 1.32, "C–C": 1.37, "Cu–O": 1.93, "Cu–Cl": 2.28}, "neighbours": {"N1": "2 C at 1.33 and 1.35 Å (121° apart) and 1 Cu at 1.99 Å", "N2": "3 C (1 at 1.32 and 2 at 1.45 Å)", "H1, H2, H3, H4, H5, H6, H7, H8, H9, H10, H11, H12 and H13": "1 C at 1.08 to 1.09 Å", "Cu": "2 O at 1.93 and 1.95 Å, 1 N at 1.99 Å and 2 Cl at 2.28 and 2.69 Å [CuO₂NCl₂ square pyramid]", "C1": "1 N at 1.33 Å and 2 C at 1.42 and 1.51 Å", "C2": "2 O at 1.23 and 1.29 Å (123° apart) and 1 C at 1.51 Å", "C3, C6, C11, C12 and C13": "1 H at 1.08 Å and 2 C at 1.37 to 1.42 Å (C–C–C 120 to 121°)", "C4 and C9": "3 C at 1.41 to 1.43 Å", "C5": "1 H at 1.09 Å, 1 O at 1.26 Å and 1 N at 1.32 Å (O–C–N 122°)", "C7 and C10": "3 H at 1.09 Å and 1 N at 1.45 Å", "C8": "1 H at 1.08 Å, 1 N at 1.35 Å and 1 C at 1.37 Å (N–C–C 121°)", "O1 and O3": "1 C at 1.26 to 1.29 Å and 1 Cu at 1.93 to 1.95 Å (C–O–Cu 117 to 125°)", "O2": "1 C at 1.23 Å", "Cl": "2 Cu at 2.28 and 2.69 Å (91° apart)"}, "shortest_distances_of_other_pairs_Å": {"Cu–C": 2.76, "Cu–Cu": 3.55}, "lowest_mixture_of_other_formulas": [{"formula": "C", "share_of_atoms": 0.394}, {"formula": "NH3·H2O", "space_group": "Pbca", "share_of_atoms": 0.212, "formation_energy_eV_per_atom": -0.675}, {"formula": "H2O", "space_group": "R-3", "share_of_atoms": 0.182, "formation_energy_eV_per_atom": -1.067, "structure_is_from": "the Materials Project"}, {"formula": "NH4Cl", "space_group": "P-43m", "share_of_atoms": 0.182, "formation_energy_eV_per_atom": -0.706, "structure_is_from": "the Materials Project"}, {"formula": "Cu", "share_of_atoms": 0.03}], "energy_above_that_mixture_meV_per_atom": 204}, "measured": ["The calculation began from the structure of COD 8101169 (Pardo et al., Zeitschrift für Kristallographie - New Crystal Structures 215, 111, 2000)."], "notes_on_the_results": {"notes": ["DFT reaches this structure both by itself and after a learned potential has taken the relaxation's first steps. No distortion of lower symmetry was looked for, except any that an order of spins or orbitals brings, so the crystal may be unstable against one.", "Another state ties with parallel spins, which are shown by convention.", "The lowest orders that were compared lie within 1 meV per magnetic atom of each other, so in this method the crystal would order only below about 10 K, if at all, unless other pairs of spins couple more strongly.", "Its volume ends 7% smaller than in the measured structure from which it began. The calculation leaves out thermal and zero-point expansion.", "Through its 1 N, 2 O and 2 Cl, Cu shares an edge with 1 Cu. That count leaves out C.", "The strongest bonds, judged by their lengths, form separate Cu₂C₂₆O₆N₄H₂₆Cl₂ groups, and the shortest contact between those is H–H at 2.27 Å. Between atoms other than H it is C–O at 3.11 Å.", "The magnetic order is undecided, since the lowest states are too close to rank with confidence.", "The band gap runs from the top of the valence bands at the zone-boundary point k = (0, 0.5, 0) in the majority spin to the bottom of the conduction bands at the zone-boundary point k = (0.5, −0.5, 0) in the other. The least direct gap within one spin lies at a point near k = (−0.48, 0.28, 0.28). Here k is in the reciprocal axes of the conventional cell."]}, "run_times": {"relaxation_and_ground_state": ["The learned potential PET-MAD, first guess at the structure, which DFT may not use (66 atoms): 1.9 min on 4 vCPUs (AMD EPYC).", "r²SCAN+rVV10 single point, 26 runs: from 12 s (66 atoms, 12 k-points, light settings) to 37 s (132 atoms, 9 k-points, spin-polarised, light settings) on 16 vCPUs, summing to 11 min.", "r²SCAN+rVV10 relaxation, 6 runs (spin-polarised): from 56 s (66 atoms, 18 k-points, 2 steps) to 2.7 min (66 atoms, 18 k-points, 16 steps) on 16 vCPUs, summing to 9.1 min.", "r²SCAN+rVV10 single point with band energies, 2 runs (66 atoms, 60 k-points, spin-polarised): 49 s (bands at 60 k-points) and 4.3 min (bands at 97 k-points) on 16 vCPUs.", "Together these used 6.8 vCPU-hours."]}}